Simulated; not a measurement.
{"material": "amorphous Ti₃₀Si₂₆Ta₂₅Nb₁₉ oxide", "family": "optical oxide films and glasses", "design": {"base": "Ti", "second": "Ta", "second_percent": 25, "third": "Si", "third_percent": 26, "fourth": "Nb", "fourth_percent": 19}, "nominal_atomic_percent": {"Nb": 5.9, "O": 68.94, "Si": 8.07, "Ta": 7.76, "Ti": 9.32}, "method": "The learned potential PET-MAD-S 1.6 cooled 6 melts of about 102 atoms (starting temperature 3400 to 4400 K) at 75 to 96 K/ps, with its pressure corrected to DFT's, to 45% of their starting temperature, and then to 300 K in a few ps. r²SCAN+rVV10 then relaxed each glass's atoms and volume at 0 K. Springs kept the hot anions from pairing. So fast a quench leaves more disorder than a real glass has, and the composition may really crystallise or unmix. VASP then calculated the cells in r²SCAN+rVV10 at one k-point, without spin. A cell counts as relaxed if no force is over 0.15 eV/Å. A learned potential proposes how the ions follow a strain or a field, and directions in which it slides are pinned. That can leave one cell's modulus a fifth too high. The moduli are Voigt's averages, an upper bound. Neighbours are counted within 1.32 times the cation's usual distance to its three nearest anions, and their means are over the cations. The mean bond length averages each kind of bond's median. The formation energy is from the elements' crystals and molecules, whose runs had their own cutoff and k-meshes, with no correction. The electrons' responses are plain r²SCAN's. The spectrum is of independent electrons on a finer mesh, with the empty bands raised by HSE06's shift. Tauc's line is fitted where α is 30,000 to 200,000 per cm, and no gap is given where it ends well below the cells' lowest transitions. The index is at 633 nm, from ε∞ in a finite field, with that spectrum's dispersion.", "check_against_measurements": {"summary": "Against measurements on dense films and bulk glasses of oxides and oxynitrides, this method's mean error, and its root-mean-square error in a change, were: density 1% low and 5% (45 cases); Young's modulus 18% low and 21% (29 cases); index 1% high and 3% (34 cases); dielectric constant κ 3% low and 37% (76 cases); Tauc gap 13% low and 23% (31 cases, and 1 with no value). Over amorphous materials of all sorts, they were 1% high and 2% for 50 bond lengths, and 1% high and 13% for 53 coordination numbers. No formation energy or thermal conductivity was compared.", "properties": {"density": {"bar": "met", "least_change_taken_as_resolved": "12%"}, "Young's modulus": {"bar": "missed, with an error in a change of 21% (23% among films), against a bar of 11% and 64% for predicting no change", "least_change_taken_as_resolved": "26%"}, "refractive index": {"bar": "missed, with an error in a change of 4.1% among films, against a bar of 3.5% and 19% for predicting no change", "least_change_taken_as_resolved": "7%"}, "dielectric constant κ": {"bar": "missed, with an error in a change of 37% (45% among films), against a bar of 15% and 90% for predicting no change", "least_change_taken_as_resolved": "57%"}, "Tauc gap": {"bar": "missed, with an error in a change of 23%, against a bar of 9% and 39% for predicting no change", "least_change_taken_as_resolved": "26%"}, "mean bond length": {"bar": "missed, with an error in a change of 2.7% among films, against a bar of 2% and 22% for predicting no change", "least_change_taken_as_resolved": "4%"}, "mean coordination number": {"bar": "missed, with an error in a change of 13% (15% among films), against a bar of 10% and 69% for predicting no change", "least_change_taken_as_resolved": "17%"}}}, "density_g_per_cm3": {"mean": 4.401, "standard_error": 0.063, "cells": 6}, "youngs_modulus_gpa": {"mean": 75.822, "standard_error": 3.651, "cells": 6}, "refractive_index": {"mean": 1.982, "standard_error": 0.017, "cells": 4}, "static_dielectric_constant": {"mean": 15.589, "standard_error": 1.386, "cells": 4}, "tauc_gap_ev": {"mean": 4.361, "standard_error": 0.046, "cells": 4}, "mean_coordination": {"mean": 5.011, "standard_error": 0.054, "cells": 6}, "mean_bond_length_angstrom": {"mean": 1.856, "standard_error": 0.006, "cells": 6}, "formation_energy_ev_per_atom": {"mean": -3.029, "standard_error": 0.004, "cells": 6}, "reuss_lower_bound_on_youngs_modulus_gpa": 62.053, "neighbours": {"Nb": {"O": {"number": 5.639, "median_distance_angstrom": 1.954}}, "O": {"Nb": {"number": 0.483, "median_distance_angstrom": 1.954}, "Si": {"number": 0.467, "median_distance_angstrom": 1.622}, "Ta": {"number": 0.621, "median_distance_angstrom": 1.931}, "Ti": {"number": 0.683, "median_distance_angstrom": 1.876}}, "Si": {"O": {"number": 4.0, "median_distance_angstrom": 1.622}}, "Ta": {"O": {"number": 5.438, "median_distance_angstrom": 1.931}}, "Ti": {"O": {"number": 5.125, "median_distance_angstrom": 1.876}}}, "spectrum": {"note": "Near and below the gap it includes the defect states that so fast a quench leaves.", "photon_energy_ev": [3.4, 3.9, 4.4, 4.9, 5.4, 5.9, 6.4, 6.9, 7.4], "epsilon_2": [0.0, 0.0, 0.044, 0.88, 2.63, 3.893, 4.17, 4.17, 4.026]}, "notes_on_the_results": {"remarks": ["HSE06's highest filled and lowest empty levels at Γ, which may be a defect's, lie 4.63, 4.14, 4.38, 4.45 eV apart in the cells. It puts the six levels on each side of the gap 1.16 eV further apart, on average, than r²SCAN does.", "Tauc's line is fitted to the cells' mean r²SCAN spectrum of independent electrons, raised by that much, where α is 30,000 to 200,000 cm⁻¹. α first reaches 10,000 cm⁻¹ at 4.55 eV and 100,000 cm⁻¹ at 4.95 eV.", "The cells' own indices are 1.977, 1.980, 2.026, 1.945, and those cells' mean density is 4.374 g/cm³."]}, "run_times": ["melt and quench on the learned potential PET-MAD-S 1.6 (with VASP's single points, to correct its pressure), 6 runs (100 to 103 atoms): 4,475 to 7,613 s each on 4 vCPUs (AMD EPYC, Intel Xeon).", "r²SCAN+rVV10 relaxation in VASP, 6 runs (100 to 103 atoms): 353 to 2,531 s each on 16 vCPUs (AMD EPYC, Intel Xeon).", "r²SCAN response to a field in VASP, 4 runs (100 to 103 atoms): 2,067 to 3,772 s each on 16 vCPUs (AMD EPYC).", "r²SCAN+rVV10 force constants in VASP, 4 runs (100 to 103 atoms): 532 to 883 s each on 16 vCPUs (AMD EPYC).", "r²SCAN+rVV10 elastic constants in VASP, 6 runs (100 to 103 atoms): 902 to 4,324 s each on 16 vCPUs (AMD EPYC, Intel Xeon).", "HSE06 levels in VASP, 4 runs (100 to 103 atoms): 202 to 349 s each on 16 vCPUs (AMD EPYC, Intel Xeon).", "r²SCAN optical spectrum in VASP, 4 runs (100 to 103 atoms): 577 to 1,086 s each on 16 vCPUs (AMD EPYC).", "r²SCAN response to a field in VASP (again, by damped steps, as the Born charges had missed their sum rule) (100 atoms): 3,472 s on 16 vCPUs (Intel Xeon)."]}